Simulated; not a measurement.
{"formula": "Mg2CuAg5", "space_group": "Pbam", "property": "electric field gradients and quadrupole couplings", "method": {"name": "r²SCAN", "program": "dft", "known_error": "In our tests on 74 crystals, 83 quadrupole couplings of various elements lay typically 10% from the measured ones, and within 25% four times in five, though small ones can be far off."}, "notes": ["The gradients are for atoms at rest. Vzz is the tensor's principal value of largest size. A coupling is the size of eQVzz/h, for the isotope's tabulated quadrupole moment Q (Stone, IAEA, INDC(NDS)-0833, 2021). A site's number counts its element's sites in the structure's order."], "caution": "Some of these results are doubtful; see the notes after them.", "structure": {"cell": {"a": 5.736, "b": 11.454, "c": 4.071}, "sites": [["Mg", "4g", 0.2443, 0.3755, 0], ["Cu", "2b", 0, 0, 0.5], ["Ag", "2d", 0, 0.5, 0.5], ["Ag", "4g", 0.2353, 0.119, 0], ["Ag", "4h", 0.0111, 0.7546, 0.5]], "relaxed_in": "r²SCAN", "starting_structure": "a calculated one from the Alexandria database"}, "values": {"sites": {"Mg": {"Vzz_1e21_V_per_m2": 0.07, "asymmetry": 0.81, "isotope": "25Mg", "quadrupole_coupling_size_MHz": 0.353, "highest_NQR_line_MHz": 0.096}, "Cu": {"Vzz_1e21_V_per_m2": -1.38, "asymmetry": 0.33, "Vzz_axis": "at 47° to its shortest bond (to Ag)", "isotope": "63Cu", "quadrupole_coupling_size_MHz": 7.32, "highest_NQR_line_MHz": 3.73}, "Ag1": {"Vzz_1e21_V_per_m2": -3.31, "asymmetry": 0.34}, "Ag2": {"Vzz_1e21_V_per_m2": -3.38, "asymmetry": 0.24}, "Ag3": {"Vzz_1e21_V_per_m2": -3.42, "asymmetry": 0.24}}}, "ground_state": {"method": "r²SCAN", "program": "dft", "energy_above_hull_meV_per_atom": 41, "magnetic_order": "none"}, "notes_on_the_results": {"notes": ["By Löwdin's projections, Cu's d orbitals hold 9.85 electrons, and dxy + dx²−y² − (dxz + dyz)/2 − dz² is 0.00, with z along the axis of Vzz. These counts move charge from anions to cations, so they compare only between sites with like neighbours, and to about 0.03 electron. A positive imbalance makes Vzz more positive, but uneven p orbitals, which aren't counted, often outweigh it.", "At Mg, Ag1, Ag2 and Ag3, a coarser mesh of k-points may change the gradient by up to a quarter, or by 0.04 × 10²¹ V/m² where it is small.", "Where the asymmetry is near 1, Vzz's sign and axis say little."]}, "run_times": {"this_property": ["r²SCAN single point with electric field gradients, 2 runs (16 atoms): 17 s (324 k-points) and 45 s (704 k-points) on 16 vCPUs (Intel Xeon).", "r²SCAN single point (16 atoms, 324 k-points): 25 s on 16 vCPUs (AMD EPYC).", "Together these used 23 vCPU-minutes."]}}